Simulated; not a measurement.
{"material": "amorphous La₀.₇B₀.₃O₁.₅ on Si", "family": "amorphous insulators on silicon, germanium and other cubic channels", "design": {"channel": "Si", "host": "La", "guest": "B", "share": 0.3, "nitrogen": 0}, "what": "one cell of amorphous La₀.₇B₀.₃O₁.₅", "formula": "La28B12O60", "method": "Quenched from the melt with the learned potential PET-MAD, which also gave the vibrations, and relaxed with its cell in r²SCAN (our DFT code). The gap with vibrations is from one snapshot, so its difference from the gap at rest is noisy. A gap is at Γ. It passes over one filled level for every 20 anions, and up to as many empty ones that are spread over fewer than ten atoms. The optical permittivity is from r²SCAN in VASP.", "check_against_measurements": {"summary": "This method failed its check, against internal photoemission from one group on 12 channels and photoemission from seven groups on silicon. Between channels, a change in the insulator's conduction edge over the channel's valence edge was 0.68 eV off (root mean square), where 0.5 was allowed and predicting no change gives 0.70. A change of insulator was 0.69 eV off for electrons, against 0.64, and 0.87 for holes, against 0.92. Without silica, both were about twice as far off as predicting no change. Against internal photoemission, the conduction edges of insulators other than silica lay 0.5 eV too low on silicon, on average, and 0.5 eV too high on germanium. Barriers for holes were 0.7 eV too high on average, and Al₂O₃'s and HfO₂'s on silicon 0.9 to 2.3 eV too high. Nine of the alloy channels weren't compared, SiGe among them. The channel's gap, which the barrier for electrons subtracts, is unchecked, as are the density, the permittivity and the bonds.", "properties": {}}, "caveats": ["By our own rule, a cell is partly crystallised if its cations' strongest Bragg peak is over half a perfect crystal's. Glassy ones have 0.15 to 0.4 of it, and some lie between.", "The hybrid's gaps of these glasses can miss those of real films by about 2 eV either way. Silica's is 9.9 eV against a measured 8.9 (Afanas'ev and Stesmans, 2000)."], "quench_ps": 13.8, "partly_crystallised": false, "density_g_cm3": 5.401, "optical_permittivity_zz": 3.719, "gap_ev": {"r2scan": 4.206, "hse06": 5.31, "dielectric_dependent_pbe0": 6.228, "dielectric_dependent_pbe0_with_vibrations": 5.691}, "cations": {"B": {"anions_around": 3.0, "median_bond_angstrom": 1.381}, "La": {"anions_around": 7.0, "median_bond_angstrom": 2.513}}, "largest_force_left_ev_angstrom": 0.05, "structure_from_learned_potential": {"lattice_angstrom": [[11.54, 0.0, 0.0], [0.0, 11.54, 0.0], [0.0, 0.0, 11.54]], "sites_fractional": [["O", 0.409, 0.3927, 0.541], ["B", 0.19, 0.191, 0.4945], ["La", 0.9906, 0.7199, 0.5887], ["B", 0.2354, 0.1219, 0.8881], ["O", 0.3188, 0.6144, 0.3492], ["O", 0.9122, 0.3357, 0.9067], ["O", 0.4501, 0.8977, 0.9723], ["B", 0.7725, 0.9575, 0.9353], ["B", 0.8493, 0.4351, 0.9239], ["La", 0.4327, 0.2041, 0.6821], ["O", 0.8693, 0.03, 0.9197], ["O", 0.6407, 0.5798, 0.1785], ["La", 0.3373, 0.349, 0.9406], ["La", 0.1915, 0.9777, 0.6511], ["O", 0.1661, 0.0293, 0.8616], ["O", 0.0034, 0.9236, 0.6108], ["O", 0.7844, 0.853, 0.9861], ["O", 0.9589, 0.9962, 0.1714], ["La", 0.6417, 0.4013, 0.0762], ["O", 0.6085, 0.8827, 0.3705], ["La", 0.2736, 0.7966, 0.2372], ["B", 0.3379, 0.4316, 0.6272], ["O", 0.8422, 0.1898, 0.2794], ["O", 0.1709, 0.4649, 0.9125], ["O", 0.3732, 0.4184, 0.7423], ["La", 0.172, 0.6679, 0.8514], ["O", 0.6414, 0.9607, 0.6138], ["La", 0.801, 0.5718, 0.3079], ["O", 0.0094, 0.0135, 0.3679], ["La", 0.2368, 0.1952, 0.203], ["O", 0.242, 0.4078, 0.188], ["O", 0.0913, 0.7288, 0.1418], ["La", 0.5221, 0.8659, 0.7709], ["O", 0.2995, 0.8684, 0.4517], ["O", 0.6935, 0.211, 0.0256], ["O", 0.1848, 0.7668, 0.6767], ["O", 0.2518, 0.8335, 0.011], ["La", 0.0608, 0.3897, 0.7161], ["O", 0.8887, 0.5251, 0.9897], ["O", 0.4005, 0.9972, 0.6735], ["O", 0.4893, 0.4793, 0.9675], ["La", 0.5502, 0.5341, 0.7831], ["La", 0.9349, 0.1977, 0.4804], ["O", 0.3657, 0.7515, 0.8604], ["La", 0.7202, 0.2368, 0.8117], ["O", 0.7966, 0.769, 0.685], ["B", 0.9976, 0.6808, 0.1959], ["O", 0.2321, 0.4817, 0.6056], ["O", 0.0007, 0.5767, 0.7457], ["B", 0.3534, 0.827, 0.9522], ["O", 0.8335, 0.372, 0.1806], ["O", 0.4503, 0.9196, 0.244], ["La", 0.848, 0.9785, 0.6985], ["O", 0.6454, 0.9334, 0.1741], ["O", 0.6118, 0.3489, 0.6878], ["O", 0.005, 0.3967, 0.5318], ["O", 0.4461, 0.1608, 0.2831], ["O", 0.8914, 0.7337, 0.2011], ["O", 0.4101, 0.6898, 0.1339], ["La", 0.662, 0.7446, 0.5307], ["O", 0.4991, 0.695, 0.6485], ["O", 0.0073, 0.5667, 0.2426], ["O", 0.7369, 0.4433, 0.8804], ["O", 0.013, 0.7885, 0.8728], ["O", 0.6272, 0.6952, 0.8783], ["La", 0.6167, 0.3667, 0.4876], ["La", 0.8262, 0.9124, 0.315], ["La", 0.5909, 0.7458, 0.0666], ["La", 0.1403, 0.4729, 0.3987], ["O", 0.2889, 0.1385, 0.9959], ["B", 0.6713, 0.0504, 0.5386], ["La", 0.31, 0.6895, 0.5406], ["O", 0.1126, 0.1726, 0.5836], ["B", 0.567, 0.912, 0.261], ["O", 0.2989, 0.145, 0.5092], ["B", 0.0465, 0.0045, 0.2578], ["O", 0.8035, 0.3611, 0.3848], ["O", 0.8355, 0.7442, 0.4305], ["B", 0.4881, 0.2583, 0.2345], ["La", 0.0595, 0.4396, 0.0798], ["O", 0.4569, 0.2801, 0.1181], ["La", 0.84, 0.6878, 0.867], ["O", 0.671, 0.9947, 0.8809], ["O", 0.5542, 0.3437, 0.2835], ["O", 0.7787, 0.0408, 0.4877], ["O", 0.255, 0.2069, 0.8042], ["O", 0.5073, 0.2014, 0.8653], ["O", 0.6586, 0.5579, 0.4592], ["La", 0.4341, 0.0092, 0.4416], ["O", 0.5948, 0.1409, 0.5237], ["O", 0.1559, 0.246, 0.3939], ["O", 0.8541, 0.1823, 0.6723], ["La", 0.0631, 0.916, 0.0085], ["La", 0.4182, 0.5182, 0.2197], ["B", 0.8232, 0.3065, 0.2811], ["O", 0.0711, 0.2441, 0.1068], ["La", 0.8869, 0.1747, 0.0782], ["O", 0.117, 0.6522, 0.462], ["O", 0.159, 0.995, 0.2182], ["La", 0.5215, 0.087, 0.0279]]}, "structure_after_r2scan": {"lattice_angstrom": [[11.633, -0.209, -0.271], [-0.209, 11.116, 0.098], [-0.271, 0.098, 11.849]], "sites_fractional": [["O", 0.4009, 0.3938, 0.5488], ["B", 0.1979, 0.2011, 0.5044], ["La", 0.9921, 0.74, 0.5699], ["B", 0.1978, 0.115, 0.8905], ["O", 0.3081, 0.6046, 0.335], ["O", 0.9134, 0.3351, 0.9363], ["O", 0.4408, 0.8923, 0.9525], ["B", 0.7844, 0.9365, 0.9519], ["B", 0.8565, 0.4409, 0.9376], ["La", 0.4492, 0.1937, 0.694], ["O", 0.865, 0.0297, 0.9323], ["O", 0.6568, 0.5786, 0.1665], ["La", 0.3307, 0.3413, 0.9389], ["La", 0.2003, 0.9953, 0.6692], ["O", 0.1124, 0.0343, 0.8539], ["O", 0.0129, 0.9549, 0.6015], ["O", 0.8223, 0.8272, 0.9892], ["O", 0.9657, 0.9945, 0.1671], ["La", 0.637, 0.3876, 0.0725], ["O", 0.6026, 0.8929, 0.3658], ["La", 0.2838, 0.801, 0.2261], ["B", 0.329, 0.4256, 0.6301], ["O", 0.82, 0.1599, 0.2885], ["O", 0.1648, 0.4586, 0.8906], ["O", 0.3639, 0.4, 0.7424], ["La", 0.1663, 0.6645, 0.8208], ["O", 0.6674, 0.0598, 0.6942], ["La", 0.7994, 0.5578, 0.3094], ["O", 0.0144, 0.0055, 0.3612], ["La", 0.228, 0.2015, 0.2038], ["O", 0.2724, 0.4065, 0.1317], ["O", 0.0906, 0.7166, 0.1398], ["La", 0.5364, 0.8603, 0.7683], ["O", 0.3271, 0.8537, 0.412], ["O", 0.7043, 0.2002, 0.0242], ["O", 0.1904, 0.7792, 0.6582], ["O", 0.2443, 0.8128, 0.9769], ["La", 0.0425, 0.3791, 0.7017], ["O", 0.9057, 0.542, 0.9853], ["O", 0.4166, 0.9766, 0.6531], ["O", 0.4875, 0.4777, 0.9689], ["La", 0.5409, 0.5259, 0.7815], ["La", 0.9388, 0.1868, 0.484], ["O", 0.3707, 0.7265, 0.8485], ["La", 0.7323, 0.2361, 0.8159], ["O", 0.7825, 0.7962, 0.6755], ["B", 0.9991, 0.6756, 0.2027], ["O", 0.2286, 0.4847, 0.6073], ["O", 0.9855, 0.5791, 0.7186], ["B", 0.3504, 0.8095, 0.9305], ["O", 0.8035, 0.3553, 0.2023], ["O", 0.462, 0.9681, 0.2286], ["La", 0.8818, 0.9902, 0.7222], ["O", 0.6499, 0.9199, 0.1737], ["O", 0.6162, 0.35, 0.6861], ["O", 0.9923, 0.3957, 0.5114], ["O", 0.4139, 0.2099, 0.3196], ["O", 0.9036, 0.7384, 0.22], ["O", 0.4349, 0.7112, 0.1439], ["La", 0.6566, 0.7465, 0.5171], ["O", 0.506, 0.6889, 0.6404], ["O", 0.0034, 0.5558, 0.2435], ["O", 0.7448, 0.4468, 0.8887], ["O", 0.0074, 0.7967, 0.8407], ["O", 0.6338, 0.691, 0.8639], ["La", 0.5942, 0.3643, 0.4829], ["La", 0.8261, 0.9162, 0.3099], ["La", 0.6093, 0.7411, 0.0507], ["La", 0.1304, 0.4719, 0.3972], ["O", 0.2116, 0.1538, 0.0004], ["B", 0.6792, 0.0803, 0.5784], ["La", 0.3101, 0.6927, 0.5295], ["O", 0.1244, 0.2032, 0.5931], ["B", 0.5682, 0.9236, 0.2558], ["O", 0.2952, 0.1368, 0.5273], ["B", 0.0515, 0.9961, 0.2551], ["O", 0.7781, 0.3288, 0.3992], ["O", 0.8288, 0.7447, 0.4308], ["B", 0.4791, 0.263, 0.2396], ["La", 0.0812, 0.464, 0.0716], ["O", 0.46, 0.2403, 0.1251], ["La", 0.8388, 0.677, 0.8348], ["O", 0.6695, 0.9507, 0.9249], ["O", 0.5576, 0.3544, 0.2683], ["O", 0.7733, 0.039, 0.5276], ["O", 0.2735, 0.1599, 0.8112], ["O", 0.5165, 0.2039, 0.8754], ["O", 0.6464, 0.5598, 0.4391], ["La", 0.4326, 0.0251, 0.4322], ["O", 0.592, 0.1421, 0.522], ["O", 0.1665, 0.2486, 0.4007], ["O", 0.8928, 0.2123, 0.6893], ["La", 0.0469, 0.8946, 0.0054], ["La", 0.4279, 0.5271, 0.2159], ["B", 0.795, 0.2798, 0.2963], ["O", 0.0557, 0.2878, 0.1683], ["La", 0.8921, 0.1832, 0.0949], ["O", 0.1139, 0.6608, 0.4574], ["O", 0.1633, 0.9878, 0.2226], ["La", 0.538, 0.069, 0.0314]]}, "run_times": ["r²SCAN and HSE06 on the channel's crystal in our DFT code (8 atoms): 26 s on 16 vCPUs (Intel Xeon).", "melt, quench and vibrations of the glass with PET-MAD, 6 runs (100 atoms): 1,218 to 2,133 s each on 4 vCPUs (AMD EPYC, Intel Xeon).", "r²SCAN relaxation of the glass in our DFT code, 6 runs (100 atoms): 133 to 934 s each on 16 vCPUs (AMD EPYC, Intel Xeon).", "levels of the glass in our DFT code, once with HSE06 and twice with dielectric-dependent PBE0, 6 runs (100 atoms): 219 to 405 s each on 16 vCPUs (AMD EPYC, Intel Xeon).", "melt and quench of the insulator on the channel with PET-MAD, 10 runs (214 atoms): 681 to 6,609 s each on 16 vCPUs (AMD EPYC, Intel Xeon).", "r²SCAN relaxation of the stack in our DFT code, 10 runs (214 atoms): 120 to 670 s each on 16 vCPUs (AMD EPYC, Intel Xeon)."]}